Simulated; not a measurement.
{"formula": "K3LiCu2F9", "space_group": "P-3m1", "property": "orbital make-up of the electronic states", "method": {"name": "r²SCAN, with Löwdin's projections of the states", "program": "our DFT code", "known_error": "In our tests on 61 crystals, our DFT code and VASP agreed within 0.05 eV on a centre and 1 point on a share nine times in ten, but another choice of orbitals often changes a share by 10 to 60% of itself, and typically moves a centre by 0.1 eV, or by 0.3 for an early metal's d and 0.7 for a metal's p."}, "notes": ["Our DFT code projects the states on free atoms' orbitals, made orthogonal by Löwdin's method, and our own script averages over energy, so counts and shares are approximate.", "A shell's centre is the mean energy of the middle 80% of its filled states, over all its element's atoms, and its marks are the means around their 10% and 90% points. Its count includes its share of the bonds, so a formally empty shell has one too.", "What a shell has below the lowest energy that is counted, as in the 2s bands of N, O and F, is left out, so its count can be short.", "Energies are from the valence-band top, and states are counted down to −12 eV, or −17 for K 3p. A shell may have gaps between its marks, so its centre is a mean and needn't be a level. Weight in a distant band can pull a mark far out, and the centre too.", "The shares of the highest filled and the lowest empty state are means over any states that are degenerate with them. Those within 0.3 eV can differ, since a flatter band nearby can outweigh that state.", "The rest of the states lies in shells that aren't named, such as most elements' outer s, or in no orbital, as between the atoms. Most metals' empty p shells aren't projected on, so their neighbours' counts and shares take in part of that weight.", "The remaining notes are on the crystal's structure and ground state.", "r²SCAN can choose the wrong magnetic order, or give one to a crystal that really has none."], "caution": "The crystal's structure or ground state is in some doubt; see the notes after the results.", "values": {"filled_shells": {"K 3p": {"electrons_per_atom": 6.0, "centre_eV": -11.08, "lower_mark_eV": -11.2, "upper_mark_eV": -11.0}, "Cu 3d": {"electrons_per_atom": 8.9, "centre_eV": -3.39, "lower_mark_eV": -5.7, "upper_mark_eV": -1.4}, "F 2p": {"electrons_per_atom": 5.7, "centre_eV": -3.35, "lower_mark_eV": -5.5, "upper_mark_eV": -1.9}}, "shares_within_0.3_eV_of_the_valence_band_top_percent": {"Cu 3d": 65, "F 2p": 31, "the rest": 3}, "shares_within_0.3_eV_of_the_conduction_band_bottom_percent": {"Cu 3d": 64, "F 2p": 33, "the rest": 3}, "shares_of_the_highest_filled_state_percent": {"Cu 3d": 63, "F 2p": 34, "the rest": 3}, "shares_of_the_lowest_empty_state_percent": {"Cu 3d": 62, "F 2p": 36, "the rest": 3}}, "structure": {"cell": {"a": 5.599, "c": 6.879}, "sites": [["K", "1a", 0, 0, 0], ["K", "2d", "1/3", "2/3", 0.3467], ["Li", "1b", 0, 0, 0.5], ["Cu", "2d", "1/3", "2/3", 0.8323], ["F", "3e", 0.5, 0, 0], ["F", "6i", 0.17, 0.83, 0.6762]], "relaxed_in": "r²SCAN", "starting_structure": "a calculated one from the Alexandria database"}, "ground_state": {"method": "r²SCAN", "program": "our DFT code", "energy_above_hull_meV_per_atom": 14, "magnetic_order": "antiferromagnetic"}, "notes_on_the_results": {"notes": ["The highest energy at which K 3p holds most of the states is −10.92 eV, and the next band begins 4.00 eV above that.", "The remaining notes are on the crystal's structure and ground state.", "In its magnetic order, a distortion strains the crystal by up to 1.5% and shifts atoms by up to 0.06 Å, which is averaged out in the structure that is given.", "Without a U, the gap in r²SCAN of a compound with moments on an open d shell can be several times too narrow."]}, "run_times": {"this_property": ["Our DFT code, r²SCAN single point with density of states (30 atoms, 90 k-points, 480-point k-mesh for the density of states, spin-polarised): 3.3 min on 16 vCPUs (Intel Xeon)."]}}